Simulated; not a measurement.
{"formula": "Al5As3S3", "space_group": "Pmm2", "property": "second-order optical susceptibility", "method": {"name": "r²SCAN perturbation theory to third order, for the electrons at low frequency with the ions held", "program": "The DFT code, with our own scripts for the figures over directions", "known_error": "In our tests on 17 crystals with gaps over 1.5 eV in r²SCAN, a main entry was typically 15% from the one measured with infrared light and at worst 3 times it, in NaNO₂, and small entries were far rougher."}, "notes": ["The response has local fields but no excitons, and keeps r²SCAN's own gap, which is about 2.0 eV on its k-mesh, though a mesh can miss the band edges.", "d is half of χ⁽²⁾, in Voigt's notation with x, y and z along a, b and c. Symmetry, and Kleinman's at low frequency, gives the entries that aren't listed, and all change sign in the inverted crystal.", "A powder's d is Kurtz and Perry's root mean square over orientations, which ignores phase matching. The largest d is a size, without its sign.", "The remaining notes are on the crystal's structure and ground state.", "The gap in r²SCAN is typically 20 to 30% too narrow, by our tests."], "structure": {"cell": {"a": 3.878, "b": 11.617, "c": 5.583}, "sites": [["Al", "1a", 0, 0, 0], ["Al", "2g", 0, 0.3462, 0.0311], ["Al", "2h", 0.5, 0.1755, 0.5045], ["As", "1c", 0.5, 0, 0.2621], ["As", "2g", 0, 0.178, 0.7641], ["S", "1b", 0, 0.5, 0.8066], ["S", "2h", 0.5, 0.3367, 0.2687]], "relaxed_in": "r²SCAN", "starting_structure": "a calculated one, made by putting other elements into a structure from the Materials Project or the Crystallography Open Database and relaxing it with the learned potential PET-OMat"}, "values": {"powder_d_pm_per_V": 11.0, "largest_d_with_pump_and_harmonic_polarised_alike_pm_per_V": 16.0, "light_polarised_for_that_d": "at θ = 52° from z and φ = 0° from x", "d_pm_per_V": {"d31": 13.0, "d32": -12.6, "d33": 4.25}, "refractive_indices_for_light_polarised": {"along a": 2.496, "along b": 2.41, "along c": 2.471}, "miller_ratio_pm_per_V": 0.086}, "ground_state": {"method": "r²SCAN", "program": "dft", "energy_above_hull_meV_per_atom": 25, "magnetic_order": "none"}, "notes_on_the_results": {"notes": ["Miller's ratio is the powder's d over the cube of the mean linear susceptibility. The run bounds its own numerical error at 0.01 pm/V in an entry of d."]}, "run_times": {"this_property": ["r²SCAN DFPT Raman tensors and χ⁽²⁾ with their ground state (11 atoms, 48 k-points, 432-point k-mesh for the density and further k-points of its own for the field's response): 3.0 min on 16 vCPUs (AMD EPYC)."]}}